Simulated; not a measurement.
{"formula": "CaMoO4", "space_group": "I4_1/a", "property": "Seebeck coefficient against doping and temperature", "of": {"carriers": "holes"}, "method": {"name": "Boltzmann equation at a constant relaxation time, on r²SCAN's bands with spin–orbit coupling", "program": "The DFT code and BoltzTraP2 26.3.1", "known_error": "In our only tests with gaps over 1 eV in r²SCAN, on three oxides and TiCoSb, whose gaps reach 2.2 eV, it fell short of all 14 measured coefficients, typically by a third."}, "notes": ["BoltzTraP2 interpolated the bands from 80 k-points that symmetry leaves distinct, and misses further points near the edges by about 2 meV.", "Each mass is that of one parabolic band with as many holes and the same conductivity or Seebeck coefficient.", "The values without an axis are for grains of all orientations side by side.", "While one sign of carrier conducts, the coefficient depends on how the relaxation time changes with energy, and not on its length. The second set of values has scattering in proportion to the density of states, which in doped crystals missed measurements by more, nearly always falling short, and sometimes had the wrong sign.", "Doping only moves the Fermi level in the static crystal's bands, which is crude at 10²¹ per cm³. Phonon drag and polarons are left out, and whether the crystal can be so doped or so heated isn't calculated.", "The remaining notes are on the crystal's structure and ground state.", "In a wide-gap oxide of Ti, V, Nb, Ta, Mo or W, the gap in r²SCAN is typically 0 to 15% below the measured edge of absorption, by our tests."], "caution": "Some of these results are doubtful; see the notes after them.", "values": {"net_doping_per_cm3": [1e+18, 1e+19, 1e+20, 1e+21], "seebeck_coefficient_microvolt_per_K": {"300 K": [735, 537, 342, 164], "600 K": [815, 616, 418, 223], "900 K": [850, 652, 453, 256]}, "seebeck_coefficient_with_scattering_by_density_of_states_microvolt_per_K": {"300 K": [640, 442, 252, 111], "600 K": [759, 561, 364, 179], "900 K": [809, 610, 412, 218]}, "seebeck_coefficient_by_axis_microvolt_per_K": {"a": {"300 K": [738, 540, 344, 165], "600 K": [814, 616, 417, 221], "900 K": [846, 648, 450, 251]}, "c": {"300 K": [702, 504, 311, 151], "600 K": [828, 630, 433, 247], "900 K": [900, 702, 505, 312]}}, "conductivity_over_relaxation_time_1e18_per_ohm_m_s": {"300 K": [0.0087, 0.087, 0.86, 7.9], "600 K": [0.0069, 0.069, 0.68, 6.5], "900 K": [0.0054, 0.054, 0.54, 5.2]}, "conductivity_over_relaxation_time_by_axis_1e18_per_ohm_m_s": {"a": {"300 K": [0.012, 0.12, 1.2, 11], "600 K": [0.0097, 0.097, 0.96, 9.2], "900 K": [0.0076, 0.076, 0.76, 7.2]}, "c": {"300 K": [0.0017, 0.017, 0.16, 1.2], "600 K": [0.0012, 0.012, 0.12, 1.1], "900 K": [0.0011, 0.011, 0.11, 1.1]}}, "fermi_level_below_the_valence_band_top_eV": {"300 K": [-0.15, -0.09, -0.03, 0.05], "600 K": [-0.37, -0.25, -0.13, 0.0], "900 K": [-0.6, -0.43, -0.25, -0.06]}, "conductivity_mass_in_electron_masses": {"300 K": [3.3, 3.3, 3.3, 3.6], "600 K": [4.1, 4.1, 4.1, 4.3], "900 K": [5.2, 5.2, 5.2, 5.4]}, "seebeck_mass_in_electron_masses": {"300 K": [6.5, 6.5, 6.6, 7.0], "600 K": [6.0, 6.0, 6.0, 5.8], "900 K": [5.3, 5.3, 5.3, 5.1]}, "highest_power_factor_over_relaxation_time_1e10_W_per_m_K2_s": {"300 K": 21, "600 K": 32, "900 K": 34}, "doping_at_that_power_factor_per_cm3": {"300 K": 1e+21, "600 K": 1e+21, "900 K": 1e+21}, "seebeck_coefficient_at_that_power_factor_microvolt_per_K": {"300 K": 164, "600 K": 223, "900 K": 256}, "gap_of_these_bands_eV": 3.8}, "structure": {"origin_choice": 2, "cell": {"a": 5.226, "c": 11.383}, "sites": [["Ca", "4a", 0, 0.25, 0.125], ["Mo", "4b", 0, 0.25, 0.625], ["O", "16f", 0.1506, 0.0075, 0.7097]], "relaxed_in": "r²SCAN", "starting_structure": "a measured one from the Crystallography Open Database"}, "ground_state": {"method": "r²SCAN", "program": "dft", "energy_above_hull_meV_per_atom": 0, "magnetic_order": "none"}, "notes_on_the_results": {"notes": ["The bands have a gap of 3.80 eV, against a gap of 3.80 eV without spin–orbit coupling.", "Within 0.3 eV of their top, the valence bands have maxima at Γ (one valley, shared by 2 bands) and at a point near k = (0, 0, 0.43) (2 valleys, 0.22 eV lower). Here k is in the reciprocal axes of the conventional cell. Valleys with a barrier of under 15 meV between them count as one.", "The highest power factor is sought among the dopings of 10¹⁷ to 10²¹ per cm³ that give the coefficient the carriers' own sign, and leave the Fermi level within 0.5 eV of the gap. At 300, 600 and 900 K it is still rising at one of those limits.", "The remaining notes are on the crystal's structure and ground state.", "Learned potentials relaxed some other structures of this formula and put them higher, and DFT didn't calculate them, so one may still be lower."]}, "run_times": {"this_property": ["r²SCAN+SOC single point with band energies, 2 runs (12 atoms, 75 k-points): 13 s (bands at 39 k-points) and 33 s (bands at 69 k-points) on 16 vCPUs.", "BoltzTraP2, band interpolation and Boltzmann transport (12 atoms, 12 bands, 80 irreducible k-points): 6 s on 4 vCPUs (Intel Xeon).", "BoltzTraP2, band interpolation and search for valleys (12 atoms, 12 bands, 80 irreducible k-points): 2 s on 4 vCPUs (Intel Xeon).", "Together these used 13 vCPU-minutes."]}}